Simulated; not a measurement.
{"subject": "Segregation of Ru in place of Al to the Σ5 (310)[001] symmetric tilt boundary of NiAl (CsCl type)", "series": ["Guests in place of Al at the Σ5 (310)[001] symmetric tilt boundary of NiAl (CsCl type), in which the guest changes", "Ru in place of Al at the grain boundaries of NiAl (CsCl type), in which the boundary changes"], "method": "Plane-wave PAW r²SCAN, at a cutoff of 480 eV, with no spin–orbit coupling, zero-point energy or entropy. The periodic cell has 168 sites and one guest for every 0.78 nm² of the boundary, 8.6 Å from its images. Its size is fixed, and its second boundary, whose atoms are held, is 13.1 Å away. The learned potential PET-MAD proposed forms at the boundary from 34 starts. r²SCAN relaxed 4 of those forms, mostly the likeliest to be lowest. The perfect crystal, in a cell of 128 sites, was searched likewise. Throughout, the perfect crystal included, the guest replaces one Al atom. It may prefer another sort of site, which isn't compared here. A guest beside a vacancy wasn't tried, and a large one may lie lower there. Relaxations ran to 0.015 eV/Å, looser than the program's default, on 5 k-points with a Gaussian smearing of 0.25 eV. Each energy is a single point on 28 k-points, at a smearing of 0.15 eV, with a search for lower electronic states, extrapolated to no smearing. In those the program solves a few k-points and interpolates to the rest, which isn't its default, and the search's trials take a coarser mesh. The other cells' meshes are about as dense. The other methods are such single points on r²SCAN's lowest structures, scaled to their own volume of NiAl: PBEsol (360 eV, lengths × 0.9993) and RPBE (360 eV, lengths × 1.0186). Neighbours are an element's atoms up to 1.25 times as far as its nearest. A Bader charge is left out where the program warned that the basins are ill-defined. A segregation energy is a form's energy less that of the guest's lowest form in the perfect crystal, so a negative one means that the boundary binds it. Whether the guest would dissolve or precipitate isn't tested.", "known_errors": "In our tests on 6 cases in conducting compounds, twice the area moved the lowest segregation energy by 0.03 eV on average (3% of the mean size, and at most 0.05 eV), and the change in the work of separation by 0.02 eV on average (2% of the mean size, and at most 0.03 eV). Harder searches on other potentials found a form over 0.05 eV lower, in the bulk or at the boundary, in 1 of 20 random cases, and on the faces in 1 of 20. The wider cells were of NiAl, RuAl and TiN, the searches were in those, ZrN and TaN, and neither had a silicide or an antisite.", "lab_check": "Too few measurements could be compared to pass or fail our segregation energies in conducting compounds. Against the only one, a loosely measured free energy in NiAl, r²SCAN bound the guest too strongly, by 438% of the measured size.", "clean_boundary": {"method": "r²SCAN", "crystal": "CsCl type", "sigma": 5, "disorientation_deg": 36.87, "energy_J_m2": 1.22, "excess_volume_A": 0.39, "work_of_separation_J_m2": 3.52, "roomiest_hole_radius_A": 2.18, "roomiest_hole_radius_in_the_bulk_A": 1.6, "repeat_in_coincidence_cells": 1, "found_by": "A search of 664 trials on interatomic potentials, ranked by the learned PET-MAD, varied the grains' slide, the boundary's number of atoms and its repeat, at the crystal's composition. r²SCAN relaxed the lowest candidates, and this is the lowest of those that ended soundly, or the simplest that ties with it."}, "in_the_perfect_crystal": [{"form": "in place of Al", "r²SCAN": {"site_without_the_guest": {"neighbours": "8 Ni at a mean 2.48 Å and 6 Al at a mean 2.86 Å", "Voronoi_volume_A3": 11.7}, "guest_to_neighbours_A": {"Ni": [2.56, 2.56, 2.56, 2.56, 2.56, 2.56, 2.56, 2.56], "Al": [2.78, 2.78, 2.78, 2.79, 2.79, 2.79]}, "guest_Voronoi_volume_A3": 12.3, "largest_move_of_the_host_A": 0.08, "guest_Bader_charge_e": -0.86, "guest_Hirshfeld_moment_muB": 0.0}, "PBEsol": {"guest_Hirshfeld_moment_muB": 0.0}, "RPBE": {"guest_Hirshfeld_moment_muB": 0.0}}], "at_the_boundary": [{"form": "in place of Al, 1.3 Å from the plane", "such_places_per_nm2": 7.71, "r²SCAN": {"site_without_the_guest": {"neighbours": "6 Ni at a mean 2.48 Å and 6 Al at a mean 2.79 Å", "Voronoi_volume_A3": 12.9}, "guest_to_neighbours_A": {"Al": [2.38, 2.69, 2.69, 2.69, 2.74, 2.79], "Ni": [2.57, 2.57, 2.57, 2.57, 2.76, 2.76]}, "guest_Voronoi_volume_A3": 13.3, "largest_move_of_the_host_A": 0.2, "guest_Bader_charge_e": -1.46, "guest_Hirshfeld_moment_muB": 0.0, "segregation_energy_eV": -0.65}, "PBEsol": {"guest_Hirshfeld_moment_muB": 0.0}, "RPBE": {"guest_Hirshfeld_moment_muB": 0.0}}, {"form": "in place of Al, on the plane (the roomiest site)", "such_places_per_nm2": 3.86, "r²SCAN": {"site_without_the_guest": {"neighbours": "8 Ni at a mean 2.59 Å and 6 Al at a mean 2.96 Å", "Voronoi_volume_A3": 13.8}, "guest_to_neighbours_A": {"Ni": [2.67, 2.67, 2.67, 2.67, 2.71, 2.71, 2.71, 2.71], "Al": [2.67, 2.67, 2.75, 2.75, 3.06, 3.07]}, "guest_Voronoi_volume_A3": 13.9, "largest_move_of_the_host_A": 0.14, "guest_Hirshfeld_moment_muB": 0.0, "segregation_energy_eV": -0.52}}, {"form": "in place of Al, 1.9 Å from the plane", "such_places_per_nm2": 7.71, "r²SCAN": {"site_without_the_guest": {"neighbours": "8 Ni at a mean 2.51 Å and 5 Al at a mean 2.89 Å", "Voronoi_volume_A3": 12.5}, "guest_to_neighbours_A": {"Ni": [2.5, 2.5, 2.6, 2.6, 2.61, 2.61, 2.64, 2.64], "Al": [2.6, 2.77, 2.77, 2.96, 3.07]}, "guest_Voronoi_volume_A3": 13.1, "largest_move_of_the_host_A": 0.15, "guest_Hirshfeld_moment_muB": 0.88, "segregation_energy_eV": -0.16}}, {"form": "in place of Al, 2.9 Å from the plane (the tightest site)", "such_places_per_nm2": 7.71, "r²SCAN": {"site_without_the_guest": {"neighbours": "8 Ni at a mean 2.45 Å and 6 Al at a mean 2.90 Å", "Voronoi_volume_A3": 11.5}, "guest_to_neighbours_A": {"Ni": [2.47, 2.47, 2.51, 2.51, 2.55, 2.55, 2.59, 2.59], "Al": [2.77, 2.78, 2.81, 2.81, 2.87, 2.98]}, "guest_Voronoi_volume_A3": 12.2, "largest_move_of_the_host_A": 0.1, "guest_Bader_charge_e": -0.72, "guest_Hirshfeld_moment_muB": 0.0, "segregation_energy_eV": 0.21}}], "lowest_form": {"segregation_energy_eV": {"r²SCAN": -0.65, "PBEsol": -0.59, "RPBE": -0.57}, "agreement": "The methods agree on the sign. In r²SCAN, PBEsol and RPBE the boundary binds the guest. They span 0.08 eV, or 12% of the largest."}, "cohesion": {"method": "The cell is parted at the weakest cut that was found for the clean boundary (others may be as weak) by 13 Å of vacuum, with a dipole correction, and relaxed. The change in the work of separation is the guest's energy on the faces less that in its lowest form at the boundary (Rice and Wang's measure), so a positive one strengthens it and a negative one embrittles it. This is ideal brittle parting, with no plasticity, and it matters only as far as the guest gathers there. r²SCAN relaxed 7 of the potential's forms on the faces.", "lab_check": "Too few measurements could be compared to pass or fail our changes to cohesion in conducting compounds. r²SCAN had the right sign for 0 of 2 guests that mechanical tests find to strengthen NiAl's boundaries, or for 2 of 2 with the guest left where the cut finds it. No other compound was checked.", "doubts": ["Some of these results are doubtful; see the notes after them."], "with_the_guest_in_its_lowest_form_on_or_just_under_either_face": {"form": "in place of Al, 2.6 Å beneath the outermost plane of a face that ends in Al and Ni", "r²SCAN": {"site_without_the_guest": {"neighbours": "8 Ni at a mean 2.50 Å and 6 Al at a mean 2.84 Å", "Voronoi_volume_A3": 11.9}, "guest_to_neighbours_A": {"Al": [2.56, 2.68, 2.69, 2.76, 2.77, 2.96], "Ni": [2.58, 2.58, 2.59, 2.59, 2.6, 2.6, 2.71, 2.71]}, "guest_Voronoi_volume_A3": 12.6, "largest_move_of_the_host_A": 0.19, "guest_Bader_charge_e": -1.08, "guest_Hirshfeld_moment_muB": 0.0, "change_in_work_function_eV": 0.04, "segregation_energy_eV": -0.35}, "PBEsol": {"guest_Hirshfeld_moment_muB": 0.0}, "RPBE": {"guest_Hirshfeld_moment_muB": 0.0}, "change_in_work_of_separation_eV_per_guest": {"r²SCAN": 0.29, "PBEsol": 0.26, "RPBE": 0.25}, "at_this_coverage": {"r²SCAN": {"J_m2": 0.06, "percent_of_the_clean_work": 1.7}}, "agreement": "The methods agree on the sign. In r²SCAN, PBEsol and RPBE it raises the work of separation of the boundary. They span 0.04 eV, or 14% of the largest."}, "with_the_guest_left_where_that_cut_finds_it": {"form": "in place of Al, 2.4 Å beneath the outermost plane of a face that ends in Ni, though open to the vacuum", "r²SCAN": {"site_without_the_guest": {"neighbours": "6 Ni at a mean 2.49 Å and 5 Al at a mean 2.89 Å"}, "guest_to_neighbours_A": {"Ni": [2.49, 2.5, 2.57, 2.58, 2.58, 2.59], "Al": [2.59, 2.8, 2.8, 2.93, 2.97]}, "largest_move_of_the_host_A": 0.23, "guest_Bader_charge_e": -0.68, "guest_Hirshfeld_moment_muB": 1.1, "change_in_work_function_eV": -0.01, "segregation_energy_eV": -0.06}, "PBEsol": {"guest_Hirshfeld_moment_muB": 0.0}, "RPBE": {"guest_Hirshfeld_moment_muB": 0.0}, "change_in_work_of_separation_eV_per_guest": {"r²SCAN": 0.59, "PBEsol": 0.63, "RPBE": 0.58}, "at_this_coverage": {"r²SCAN": {"J_m2": 0.12, "percent_of_the_clean_work": 3.5}}, "agreement": "The methods agree on the sign. In r²SCAN, PBEsol and RPBE it raises the work of this parting, which isn't the easiest. They span 0.05 eV, or 8% of the largest."}, "notes_on_the_results": {"doubts": ["In r²SCAN, on the faces, the cell without the guest is magnetic, which may be an artefact."]}}, "structure": {"about": "The lowest form at the boundary, relaxed in r²SCAN, in Å, from the guest outwards. The boundary is normal to z.", "cell": [[8.591, 0.0, 0.0], [0.0, 9.056, 0.0], [0.0, 0.0, 26.144]], "atoms": "Ru 0.00 0.00 0.00; Al 0.00 0.16 2.38; Ni 1.41 1.00 -1.90; Ni -1.41 1.00 -1.90; Ni -1.48 -1.93 -0.84; Ni 1.48 -1.93 -0.84; Al -2.69 0.06 -0.11; Al 2.69 0.06 -0.11; Al 0.00 2.62 -0.63; Al 0.00 -0.89 -2.59; Ni 1.52 1.93 1.27; Ni -1.51 1.93 1.27; Al 0.00 -2.55 1.12; Al -2.86 0.14 2.44; Al 2.86 0.14 2.44; Ni 1.45 -1.74 3.14; Ni -1.45 -1.74 3.14; Al 2.86 -0.88 -2.67; Al -2.86 -0.88 -2.67; Al -2.86 2.73 -0.72; Al 2.86 2.73 -0.72; Al 0.00 -3.64 -1.74; Al -2.86 -2.62 1.16; Al 2.87 -2.62 1.16; Al 0.00 1.87 -3.63; Al 0.00 2.85 3.05; Ni -1.42 1.07 4.12; Ni 1.42 1.07 4.12; Ni 1.42 3.62 -2.58; Ni -1.42 3.62 -2.58; Ni 1.43 -2.71 -3.55; Ni -1.43 -2.71 -3.55; Ni 1.42 0.04 -4.50; Ni -1.42 0.04 -4.50; Ni -4.30 -1.77 -0.82; Ni 1.42 -4.50 0.01; Ni -1.42 -4.50 0.01; Ni -4.30 0.94 -1.73; Ni -4.30 1.75 1.12; Al -2.88 -3.62 -1.74; Al 2.88 -3.62 -1.74; Al 2.88 1.85 -3.57; Al -2.88 1.85 -3.57; Al 0.00 -0.80 4.99; Al -2.89 2.85 3.05; Al 2.89 2.85 3.05; Ni -1.43 -4.36 2.35; Ni 1.44 -4.36 2.35; Al 0.00 -3.49 4.08; Ni -4.29 -1.72 3.15; Al 0.00 -1.78 -5.35; Al -2.86 -0.80 5.01; Al 2.86 -0.80 5.01; Ni -4.29 1.05 4.14; Al -2.86 -3.50 4.10; Al 2.86 -3.50 4.10; Ni 4.30 3.62 -2.56; Ni 4.30 -2.70 -3.57; Ni -4.30 -4.47 0.02; Al 0.00 1.93 5.91; Ni 4.29 0.04 -4.51; Ni 1.44 2.76 -5.39; Ni -1.45 2.76 -5.39; Al 0.00 -4.51 -4.43; Al 2.86 -1.78 -5.36; Al -2.86 -1.78 -5.36; Ni -1.43 3.73 4.93; Ni 1.43 3.73 4.93; Al 0.00 0.97 -6.31; Ni -4.29 -4.33 2.38; Ni -1.43 -2.61 5.91; Ni 1.43 -2.61 5.91; Al -2.86 1.93 5.91; Al 2.86 1.93 5.91; Al 2.86 -4.52 -4.42; Al -2.86 -4.52 -4.42; Ni -1.43 0.12 6.83; Ni 1.43 0.12 6.83; Al 2.86 0.97 -6.31; Al -2.86 0.97 -6.31; Ni 1.43 -3.60 -6.22; Ni -1.44 -3.60 -6.22; Ni 1.43 -0.85 -7.16; Ni -1.43 -0.85 -7.16; Ni 4.29 2.75 -5.37; Ni -4.30 3.72 4.92; Ni 4.30 -2.61 5.90; Al 0.00 -1.71 7.71; Al 0.00 3.66 -7.17; Ni 4.30 0.12 6.84; Al 0.00 -4.44 6.77; Ni -1.43 2.82 7.70; Ni 1.43 2.82 7.70; Ni 4.29 -3.60 -6.22; Al 2.86 -1.71 7.71; Al -2.86 -1.71 7.71; Ni 4.29 -0.85 -7.17; Al 0.00 -2.66 -8.04; Ni -1.44 1.89 -8.16; Ni 1.43 1.89 -8.16; Al 2.87 3.66 -7.17; Al -2.87 3.66 -7.17; Al 2.87 -4.44 6.77; Al -2.87 -4.44 6.77; Al 0.00 1.02 8.65; Al 2.86 -2.66 -8.05; Al -2.87 -2.66 -8.05; Al 0.00 0.06 -8.98; Al 2.86 1.02 8.65; Al -2.86 1.02 8.65; Ni 4.29 2.81 7.70; Ni -1.43 -3.54 8.58; Ni 1.43 -3.54 8.58; Ni 4.29 1.89 -8.16; Al 2.86 0.06 -8.98; Al -2.86 0.06 -8.98; Ni 1.43 -0.81 9.52; Ni -1.43 -0.81 9.52; Ni 1.43 -4.51 -8.93; Ni -1.43 -4.51 -8.93; Ni 1.43 -1.70 -9.89; Ni -1.43 -1.70 -9.89; Al 0.00 3.70 9.51; Ni 4.29 -3.54 8.57; Al 0.00 2.79 -10.04; Ni 4.29 -0.81 9.52; Al 2.86 3.70 9.50; Al -2.87 3.70 9.50; Al 0.00 -2.63 10.40; Ni 1.43 1.92 10.51; Ni -1.43 1.92 10.51; Al 2.86 2.79 -10.04; Al -2.87 2.79 -10.04; Ni 1.43 0.93 -10.72; Ni -1.43 0.93 -10.72; Ni 4.29 -4.51 -8.93; Ni 4.29 -1.70 -9.89; Al 2.86 -2.63 10.40; Al -2.87 -2.63 10.40; Al 0.00 -3.56 -10.62; Al 0.00 0.08 11.33; Ni 4.29 1.92 10.50; Al 2.86 -3.56 -10.62; Al -2.87 -3.56 -10.62; Ni 4.29 0.93 -10.72; Al 2.86 0.08 11.33; Al -2.87 0.08 11.33; Al 0.00 -0.87 -11.90; Ni 1.43 -4.49 11.28; Ni -1.43 -4.49 11.28; Al 2.86 -0.87 -11.90; Al -2.87 -0.87 -11.90; Ni 1.43 -1.69 12.24; Ni -1.43 -1.69 12.24; Ni 1.43 3.80 -11.90; Ni -1.43 3.80 -11.90; Al 0.00 2.79 12.39; Ni 4.29 -4.49 11.28; Al 2.86 2.79 12.39; Al -2.87 2.79 12.39; Ni 4.29 -1.69 12.24; Ni 1.43 0.93 13.07; Ni -1.43 0.93 13.07; Ni 4.29 3.80 -11.90; Al 0.00 -3.56 12.97; Al 2.86 -3.56 12.97; Al -2.87 -3.56 12.97; Ni 4.29 0.93 13.07"}, "run_times": ["relaxations with the learned potential PET-MAD, which propose the guest's sites, 3 runs (128 to 168 atoms): 47 to 142 s each on 16 vCPUs (AMD EPYC, Intel Xeon).", "r²SCAN relaxation, 8 runs (128 to 168 atoms): 86 to 210 s each on 8 vCPUs (AMD EPYC).", "r²SCAN single point, with a search for lower electronic states, in the DFT code, 10 runs (128 to 168 atoms): 30 to 119 s each on one H200.", "r²SCAN single point, with a search for lower electronic states, in the DFT code (128 atoms): 396 s on 16 vCPUs (AMD EPYC).", "PBEsol stresses of the perfect crystal, for its lattice, in the DFT code (2 atoms): 5 s on 16 vCPUs (AMD EPYC).", "PBEsol single point, with a search for lower electronic states, in the DFT code, 6 runs (128 to 168 atoms): 26 to 36 s each on one H200.", "PBEsol single point, with a search for lower electronic states, in the DFT code (128 atoms): 56 s on 16 vCPUs (AMD EPYC).", "RPBE stresses of the perfect crystal, for its lattice, in the DFT code (2 atoms): 7 s on 16 vCPUs (AMD EPYC).", "RPBE single point, with a search for lower electronic states, in the DFT code, 2 runs (128 to 168 atoms): 22 to 24 s each on one H100.", "RPBE single point, with a search for lower electronic states, in the DFT code (128 atoms): 88 s on 16 vCPUs (AMD EPYC).", "r²SCAN relaxation, 10 runs (168 atoms): 16 to 43 s each on one H200.", "RPBE single point, with a search for lower electronic states, in the DFT code, 4 runs (168 atoms): 21 to 42 s each on one H200.", "r²SCAN single point, with a search for lower electronic states, in the DFT code (168 atoms): 107 s on one H100."]}